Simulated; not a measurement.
{"formula": "SmAsO4", "space_group": "I4_1/amd", "property": "elastic stiffness", "method": {"name": "r²SCAN, from the stresses under strains of about 1% with the atoms relaxed, at 0 K", "program": "our DFT code", "known_error": "In our tests of r²SCAN on semiconductors and insulators without moments, the bulk modulus was typically 6% from the measured one (167 crystals), and the shear modulus 4%, mostly too high (57)."}, "notes": ["The constants are the independent ones, in Voigt's notation, with x along a and y in the plane of a and b.", "The first three moduli are a polycrystal's, as Hill's means of Reuss's and Voigt's bounds, and they give the sound speeds and the Debye temperature. The hydrostatic bulk modulus is a single crystal's, in the limit of zero pressure. The minimum conductivity is Cahill's estimate of what vibrations alone would carry in the same solid fully disordered, at high temperature, and isn't the crystal's.", "An elastically stable crystal can still have unstable vibrations.", "With 4f held in the core, any softening from those electrons' order or their response to a strain is left out. In our tests on 19 such crystals of trivalent lanthanides, eight of them elements, the bulk modulus was typically 4% from the measured one.", "The remaining notes are on the crystal's structure and ground state.", "Sm is calculated as trivalent, with its 4f electrons held in the core, so their moment and levels are left out. Its PAW file is pslibrary's, regenerated with an added f projector that was set by agreement with VASP.", "Sm's empty 4f level may really lie below the conduction band, and narrow the gap.", "The gap in r²SCAN is usually too narrow, unless a real 4f level lies inside it."], "caution": "Some of these results are doubtful; see the notes after them.", "structure": {"origin_choice": 2, "cell": {"a": 7.204, "c": 6.389}, "sites": [["Sm", "4a", 0, 0.75, 0.125], ["As", "4b", 0, 0.25, 0.375], ["O", "16h", 0, 0.0706, 0.2048]], "relaxed_in": "r²SCAN", "starting_structure": "a calculated one from the Materials Project"}, "values": {"bulk_modulus_GPa": 135, "shear_modulus_GPa": 51.9, "young_modulus_GPa": 138, "poisson_ratio": 0.33, "elastically_stable": true, "elastic_constants_GPa": {"C11": 244, "C12": 39.1, "C13": 91.7, "C33": 312, "C44": 56.1, "C66": 14.7}, "density_g_per_cm3": 5.79, "hydrostatic_bulk_modulus_GPa": 132, "bulk_modulus_bounds_GPa": [132, 138], "shear_modulus_bounds_GPa": [40.0, 63.9], "universal_anisotropy_index": 3.0, "bulk_over_shear_modulus": 2.61, "young_moduli_along_x_y_z_GPa": [216, 216, 253], "linear_compressibilities_along_x_y_z_per_TPa": [3.08, 3.08, 1.39], "longitudinal_sound_speed_km_per_s": 5.94, "transverse_sound_speed_km_per_s": 2.99, "mean_sound_speed_km_per_s": 3.36, "debye_temperature_K": 417, "minimum_lattice_thermal_conductivity_W_per_m_K": 1.2}, "ground_state": {"method": "r²SCAN", "program": "our DFT code", "energy_above_hull_meV_per_atom": 0, "magnetic_order_without_4f_moments": "none"}, "notes_on_the_results": {"notes": ["The crystal is so anisotropic that its polycrystal's shear modulus, and what follows from that, is only a rough guide."]}, "run_times": {"this_property": ["Our DFT code, r²SCAN relaxation in a fixed cell for the elastic constants, 4 runs (12 atoms, 5×5×5 k-mesh): from 9 s (3 steps) to 17 s (6 steps) on 16 vCPUs (AMD EPYC), summing to 50 s."]}}